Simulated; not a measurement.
{"title": "Infrared bands of the groups that end Si(111), with one Cl on each top Si atom", "sort": "a face's ending", "surface": "Si(111), with one Cl on each top Si atom", "series": [{"series": "faces that are ended with Cl", "what_changes": "the surface", "here": "Si(111), with one Cl on each top Si atom"}], "method": {"structures": "The slab was cut from the bulk crystal, with 3 bilayers and an H-capped back. The lowest bilayer and its H are held. r²SCAN+rVV10 in our DFT code relaxed the slab. The periodic cell is 11.53 by 11.53 Å at 120°, with about 10 Å of vacuum along z. For this record each method relaxed all but the 27 held atoms again, in that same cell, by our quasi-Newton optimiser on VASP's forces, to 0.015 eV/Å unless a doubt says otherwise.", "dft": "Plane-wave PAW DFT in VASP 6.6.1, with a cutoff of 520 eV, a 2×2 mesh of k-points shifted from Γ by 0.5 and 0.5 of a step, Gaussian smearing of 0.01 eV, a dipole correction, and no spin unless a note says so. A value is r²SCAN+rVV10's unless it names another method.", "vibrations": "Each method's force constants are from central differences of its forces, at ±0.03 Å, or ±0.015 Å for an H on C, N, O, F or another H. Only the atoms whose positions are listed move: the top's ending groups, and usually the atoms that hold them. The others are held in place, and atoms that a translation of the slab relates share their constants.", "bands": "A band gathers nearby modes with one assignment, and gives their summed intensity and their mean wavenumber, weighted by the intensities of r²SCAN+rVV10's modes. Another method's modes, and those with every moving H replaced by D, are matched by overlap, and left out where that is poor. Modes under 300 cm⁻¹ aren't given, nor the slab's own, nor most that are dark because like groups move out of phase. A band's coupling is the kinetic energy that the held neighbours would have as free masses, as a share of its own. It's stated from 4%, where the band is less sure, and the band is left out from 8%, or from 30% for a ligand's own motion. Some that are given still lie among the slab's own phonons, and would mix with them.", "assignments": "Our code makes the assignments, by each bond's share of the potential energy and the bends' kinetic energies. Shares are rough for bends, and for bonds in a ring or a bridge, so a name with a share under half is unsure too. “On” lists a group's bonded neighbours, and a dash says nothing of a bond's order. A force constant is the Cartesian one between the bond's two atoms, along the bond, and not a valence one.", "intensities": "An intensity is the usual double-harmonic one, per mole of cells, for only the named directions of the field. The normal one is from the slope of the whole cell's dipole, so it includes the slab's screening, and is that for a field in the vacuum. That slope is found from the forces in fields of ±0.1 V/Å. The in-plane one sums both directions, from PBEsol's Born charges by perturbation theory, with no dipole correction. These are rough on so few k-points, and what their sum misses zero by is taken off the slab's own heavy atoms. "}, "known_errors": ["Against 31 measured bands of groups on semiconductors, r²SCAN+rVV10's wavenumbers (with anharmonicity for stretches of H, and otherwise harmonic) are a median 0.6% off, or 12 cm⁻¹, with 12 too high. 30 are within 6%, and the worst is 7% off. Of 23 differences of 20 cm⁻¹ or more between like bands, 23 have the right sign, and their median error is 30%. That passed our marks, which were a median of 2.5%, nine in ten within 6%, four signs in five, and differences to 50%.", "Intensities weren't checked on surfaces. In 21 measured bands of 8 small gases, r²SCAN+rVV10's are a median 18% off, and lie between 0.7 and 1.6 times the measured ones, which are themselves unsure by 10 to 20%.", "On 10 structures, letting one more shell of atoms move moved the bands above 1200 cm⁻¹ by a median of under 0.1% (at most 0.9%), and moved or split the lower ones by a median 0.7% (at most 7.4%). The former's intensities of over 10 km/mol changed by a median of under 1% (at most 87%).", "On 10 structures, a cutoff of 800 eV with finer grids (or on a metal a finer k-mesh and semicore shells) moved the bands above 1200 cm⁻¹ by a median 0.4% (at most 0.9%), and moved or split the lower ones by a median 0.2% (at most 2.1%). The former's intensities of over 10 km/mol changed by a median 3% (at most 25%).", "Wavenumbers are unscaled, and are for this one structure at rest, with its periodic images moving in phase. Overtones, Fermi resonances, line widths, temperature, other conformers and sites, and coupling to groups that are held are all left out."], "on_this_surface": {"moving_atoms": "Si₉Cl₉", "modes_given": "1 of 54", "bands": [{"assignment": "Si–Cl stretch of Cl on Si", "at": "Cl64 Cl65 Cl66 Cl67 Cl68 Cl69 Cl70 Cl71 Cl72", "modes": 1, "harmonic_per_cm": {"r²SCAN+rVV10": 582, "rev-vdW-DF2": 561, "PBEsol": 572}, "normal_intensity_km_per_mol": {"r²SCAN+rVV10": 80, "rev-vdW-DF2": 70, "PBEsol": 71}, "in_plane_intensity_km_per_mol": {"PBEsol": 0.0}, "bond_Å": {"r²SCAN+rVV10": 2.06, "rev-vdW-DF2": 2.077, "PBEsol": 2.065}, "force_constant_eV_per_Å2": 14.7}], "agreement": "rev-vdW-DF2's wavenumbers lie a mean 3.6% below r²SCAN+rVV10's. PBEsol's wavenumbers lie a mean 1.7% below r²SCAN+rVV10's.", "positions_Å": "Si46 3.84 4.44 13.29; Si47 1.92 7.77 13.29; Si48 0.00 11.09 13.29; Si49 -3.84 4.44 13.29; Si50 5.77 7.77 13.29; Si51 3.84 11.10 13.29; Si52 0.00 4.44 13.29; Si53 -1.92 7.77 13.29; Si54 7.69 11.10 13.29; Cl64 3.84 4.44 15.35; Cl65 1.92 7.77 15.35; Cl66 0.00 11.09 15.35; Cl67 -3.84 4.44 15.35; Cl68 5.77 7.77 15.35; Cl69 3.84 11.10 15.35; Cl70 0.00 4.44 15.35; Cl71 -1.92 7.77 15.35; Cl72 7.69 11.09 15.35"}, "run_times": ["r²SCAN+rVV10 relaxation in VASP, after a rough warm-up in PBEsol (72 atoms): 797 s on 32 vCPUs (AMD EPYC).", "r²SCAN+rVV10 force constants and dipole derivatives by finite differences in VASP, after a rough warm-up in PBEsol, 2 runs (72 atoms): 852 to 1,344 s each on 32 vCPUs (AMD EPYC).", "r²SCAN+rVV10 forces in two fields along the normal in VASP, after a rough warm-up in PBEsol (72 atoms): 529 s on 32 vCPUs (Intel Xeon).", "rev-vdW-DF2 relaxation in VASP, after a rough warm-up in PBEsol (72 atoms): 685 s on 16 vCPUs (AMD EPYC).", "rev-vdW-DF2 force constants and dipole derivatives by finite differences in VASP, after a rough warm-up in PBEsol, 2 runs (72 atoms): 1,164 to 1,321 s each on 16 vCPUs (AMD EPYC).", "rev-vdW-DF2 forces in two fields along the normal in VASP, after a rough warm-up in PBEsol (72 atoms): 507 s on 16 vCPUs (AMD EPYC).", "PBEsol relaxation in VASP, after a rough warm-up in PBEsol (72 atoms): 198 s on 16 vCPUs (AMD EPYC).", "PBEsol force constants and dipole derivatives by finite differences in VASP, after a rough warm-up in PBEsol, 2 runs (72 atoms): 526 to 876 s each on 16 vCPUs (AMD EPYC).", "PBEsol Born charges by perturbation theory in VASP, after a rough warm-up in PBEsol (72 atoms): 2,037 s on 16 vCPUs (AMD EPYC).", "PBEsol forces in two fields along the normal in VASP, after a rough warm-up in PBEsol (72 atoms): 308 s on 16 vCPUs (AMD EPYC)."]}